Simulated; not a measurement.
{"formula": "Bi2Te2S", "space_group": "R-3m", "property": "core-level binding energy in X-ray photoemission", "of": {"line": "Te 3d5/2"}, "method": {"name": "HSE06 without the valence electrons' spin–orbit coupling, with a core electron taken out of one atom in a supercell of 45 atoms, and the valence electrons relaxed (ΔSCF)", "program": "dft", "known_error": "In our tests without moments, this calculation in HSE06 put 15 measured lines of elements past Ti too low by 0.4 to 2.8 eV, so only differences between one element's crystals should be set against measurements."}, "notes": ["The hole leaves the supercell charged. The DFT code adds 0.11 eV for its periodic images, with the electrons' permittivity of 12.6 to 20.3 that it gives in r²SCAN.", "Counted from the valence band's top, an energy tells as much of that top as of the atom's charge, and a spectrum that is counted from the Fermi level would lie higher.", "If the valence band's top is mainly of the p states of Te, spin–orbit coupling would raise it, and the energy with it, by tenths of an eV.", "The energies are the calculation's own, with no measured line to set their scale. In the supercell, the DFT code's search for a lower state of the electrons was off. Satellites, vibrations and surfaces are left out.", "The remaining notes are on the crystal's structure and ground state.", "The ground state's two gaps alone don't show whether spin–orbit coupling has inverted the bands.", "Without spin–orbit coupling, the gap in r²SCAN+rVV10 of a compound of Pb, Bi or Po can be far wider than the real one, as it is in PbTe and Bi₂Te₃.", "With spin–orbit coupling a gap in r²SCAN+rVV10 is usually too narrow, unless the bands are inverted, so it needn't be nearer the real one than the gap without."], "caution": "The crystal's structure or ground state is in some doubt; see the notes after the results.", "values": {"binding_energy_from_the_valence_band_top_eV": 568.96, "counted_from": "the valence band's top"}, "structure": {"cell": {"a": 4.256, "c": 30.538}, "sites": [["Bi", "6c", 0, 0, 0.3901], ["Te", "6c", 0, 0, 0.2185], ["S", "3a", 0, 0, 0]], "relaxed_in": "r²SCAN+rVV10", "starting_structure": "a measured one from the Crystallography Open Database"}, "ground_state": {"method": "r²SCAN+rVV10", "program": "dft", "energy_above_hull_meV_per_atom": 0, "magnetic_order": "none"}, "notes_on_the_results": {"notes": ["The same calculation in plain r²SCAN gives 571.79 eV. Part of that difference is the core's own, and alike in all of the element's crystals.", "The remaining notes are on the crystal's structure and ground state.", "Learned potentials relaxed some other structures of this formula and put them higher, and DFT didn't calculate them, so one may still be lower."]}, "run_times": {"this_property": ["HSE06 single point (5 atoms, 54 k-points): 12 s on 16 vCPUs (AMD EPYC).", "r²SCAN DFPT permittivity and Born charges with their ground state (5 atoms, 256 k-points, 256-point k-mesh for the density and further k-points of its own for the field's response): 33 s on 16 vCPUs (AMD EPYC).", "pydefect, image-charge correction: 2 s on 4 vCPUs (AMD EPYC).", "HSE06 ΔSCF core-level binding energy from a ground state and a spin-polarised core-hole run (45 atoms, 6 k-points): 29 min on 32 vCPUs (Intel Xeon).", "r²SCAN+rVV10 single point (5 atoms, 54 k-points): 5 s on 4 vCPUs (AMD EPYC).", "r²SCAN single point (5 atoms, 54 k-points): 4 s on 4 vCPUs (AMD EPYC).", "r²SCAN ΔSCF core-level binding energy from a ground state and a spin-polarised core-hole run (45 atoms, 6 k-points): 1.9 min on 16 vCPUs (AMD EPYC).", "Together these used 16 vCPU-hours."]}}